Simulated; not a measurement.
{"material": "amorphous SiO₂/largely crystalline HfO₂ with an oxide layer of 75% Sn and 25% La", "family": "dipole layers between amorphous silica and largely crystalline hafnia", "design": {"dopant": "Sn", "codopant": "La", "share": 25}, "added_cations_1e14_per_cm2": {"La": 1.81, "Sn": 5.44}, "method": "Learned potentials made this structure. NEP89 quenched the two films, and PET-MAD relaxed them, and then, with every mass set to 25 u, melted the middle of the stack at 5000 K, held it at 3200 K for 4.5 ps, cooled it to 1400 K in 9 ps and then to 100 K, and relaxed it. r²SCAN at 500 eV (PAW, Γ point, dipole correction) then relaxed it for up to 12 steps, towards 0.12 eV/Å. Atoms tagged 0 stayed where the potentials put them, and those tagged 2 moved as one body. The undoped stacks' and crystalline oxides' values were calculated beforehand in the DFT code, with the same PAW files. A threshold shift is the vacuum step of a blank, which is the same stack with a layer of HfO₂, less this stack's.", "check_against_measurements": "This method missed its check: for six elements, differences between mean shifts were 0.32 V off, where 0.25 was allowed and predicting no change gives 0.44. That supports a large change's direction, and not its size. The other quantities are unchecked. No measured shift was compared for Sn.", "limits": "There is no silicon channel, gate metal or fixed charge, and the layer was put at the interface by hand. The potentials have no explicit long-range electrostatics. PET-MAD's energies favour large dipoles more than r²SCAN's do, so it probably exaggerates differences between layers. The slab's free faces can set its gap. The melt's height is fixed by an assumed volume for each oxide, which the added thickness mostly repeats.", "note": "This is one small glass. Its step scatters from glass to glass by 0.6 to 1.2 V, depending on the layer, so only the mean of many is a prediction. A state's shares are as the DFT code divides it among the atoms, and another division would give other shares.", "zero_of_the_shifts": "The blank only adds HfO₂ to HfO₂, which should shift nothing, yet its vacuum step lies 0.26 ± 0.05 V from that of the stack with no layer, for an unknown cause. So the zero of these shifts is unsure by about that much, and those from the blank were mostly more negative than the measured ones. This layer's mean shift is negative from the blank and positive from the stack with no layer, so the calculation doesn't show which way it moves a threshold.", "threshold_shift_of_all_cells_V": {"mean": -0.218, "standard_error": 0.074, "cells": 124, "mean_from_the_stack_with_no_layer": 0.048}, "r2SCAN": {"vacuum_step_hafnia_less_silica_eV": -1.562, "slab_gap_eV": 2.859, "highest_filled_state_shares": {"Si": 0.0, "O": 0.94, "Hf": 0.05, "Sn": 0.0, "La": 0.0}, "lowest_empty_state_shares": {"Si": 0.03, "O": 0.59, "Hf": 0.02, "Sn": 0.34, "La": 0.01}, "threshold_shift_V": -0.064, "largest_force_left_eV_per_angstrom": 0.374, "dopants": {"La": {"effective_coordination_number": 5.74, "oxygen_bond_angstrom": 2.487, "share_of_its_oxygens_on_Si": 0.38, "share_of_its_oxygens_on_Hf": 0.69}, "Sn": {"effective_coordination_number": 4.81, "oxygen_bond_angstrom": 2.026, "share_of_its_oxygens_on_Si": 0.5, "share_of_its_oxygens_on_Hf": 0.42}}, "Si_O_Si_bridges": 40, "oxygens_on_one_Si": 16, "O_O_bonds": 0}, "structure_from_the_learned_potentials": {"cell_angstrom": [10.5, 10.5, 29.0], "elements": "Si Si O O Si O O Si O Si Si Si O O O O Si Si O O O O Si O O O O O Si O Si O O O O O Si O Si O Si O O O O O O O O O Si O Si Si Si Si O Si O O O O O Si Si O O O O O O Si O O O O O O Hf O O O O O Hf O O Hf O Hf O O Hf O O O Hf Hf O Hf Hf O O Hf O O O O Hf Hf O Hf Hf Hf O O O O Hf O O O O O O O Hf O Hf Hf O O Hf O O O O Hf Hf Hf O Hf O O O Sn O Sn La O O Sn O O Sn La O O O O Sn O O Sn O O O", "tags": "10011110111001011101001010100101101010011100011111101000111000010011101011221221211222222111112112122221121222212121111222111111212221212121112211111111111111111111111", "positions_angstrom": [[5.666, 7.806, 15.32], [10.06, 7.42, 6.121], [2.42, 7.739, 7.26], [3.656, 8.167, 9.593], [10.498, 0.759, 12.829], [0.707, 3.312, 9.437], [6.12, 5.783, 9.816], [6.4, 3.985, 6.668], [2.735, 8.755, 14.202], [1.88, 9.953, 14.842], [6.918, 2.391, 11.302], [7.18, 6.887, 5.815], [9.618, 8.591, 7.173], [0.623, 9.415, 15.628], [2.889, 2.609, 8.184], [0.682, 9.486, 9.668], [0.75, 3.284, 11.073], [7.419, 4.878, 9.369], [6.654, 5.325, 5.725], [10.489, 4.68, 11.516], [2.307, 5.9, 5.464], [6.117, 7.909, 5.085], [4.887, 5.187, 10.748], [0.992, 3.598, 6.658], [4.308, 4.006, 9.784], [8.722, 7.001, 5.256], [10.118, 7.378, 11.098], [6.251, 1.048, 8.232], [8.091, 9.01, 7.538], [0.44, 3.296, 14.294], [3.432, 8.661, 8.11], [2.378, 0.808, 10.47], [10.498, 1.942, 11.728], [0.709, 1.144, 8.105], [5.328, 2.201, 11.259], [4.889, 4.062, 7.237], [9.453, 5.893, 11.113], [2.571, 5.163, 7.938], [4.986, 8.916, 5.71], [2.0, 8.175, 11.569], [1.656, 0.197, 9.124], [2.949, 0.383, 15.732], [0.806, 8.001, 5.217], [0.138, 6.085, 6.882], [6.625, 2.439, 6.087], [4.473, 0.293, 12.897], [7.598, 1.098, 10.607], [2.14, 4.223, 16.142], [7.632, 4.379, 15.08], [8.808, 5.667, 9.637], [3.415, 7.599, 11.07], [2.778, 10.134, 8.103], [0.565, 8.687, 11.064], [1.266, 2.675, 7.993], [3.678, 4.028, 8.304], [6.469, 0.862, 6.607], [4.58, 7.907, 12.125], [2.815, 7.178, 14.662], [5.592, 9.981, 10.343], [7.447, 4.266, 7.867], [7.717, 10.283, 6.551], [4.834, 8.659, 7.316], [3.55, 8.438, 5.023], [6.79, 0.169, 9.526], [1.484, 5.181, 6.713], [7.299, 7.582, 7.301], [3.506, 6.01, 10.897], [7.855, 9.539, 9.035], [7.41, 3.654, 10.429], [5.354, 0.035, 5.682], [1.472, 0.659, 13.705], [2.321, 7.546, 5.645], [3.722, 2.348, 14.161], [8.2, 2.19, 17.95], [3.576, 4.356, 23.926], [6.022, 7.85, 23.974], [7.71, 0.869, 20.226], [6.341, 6.099, 22.162], [7.458, 0.851, 22.441], [7.677, 6.262, 18.149], [3.62, 6.095, 21.965], [0.654, 1.732, 16.636], [1.765, 6.213, 18.386], [8.875, 9.598, 21.965], [7.459, 4.35, 22.448], [8.829, 7.851, 23.922], [3.575, 0.851, 23.917], [2.21, 7.848, 22.443], [6.017, 0.846, 23.966], [8.451, 6.002, 16.218], [2.192, 2.71, 18.439], [5.614, 9.273, 14.556], [9.123, 9.59, 19.709], [7.629, 9.091, 12.639], [8.823, 0.853, 23.918], [4.387, 6.892, 14.929], [0.712, 8.07, 17.519], [10.123, 6.098, 23.551], [7.709, 7.837, 20.328], [2.21, 4.35, 22.448], [4.875, 9.596, 23.545], [6.34, 2.601, 22.159], [1.095, 9.599, 22.163], [6.576, 0.873, 18.277], [6.174, 1.114, 16.217], [6.02, 4.346, 23.977], [2.327, 9.487, 18.183], [8.869, 2.604, 21.965], [4.872, 6.097, 23.553], [2.207, 0.85, 22.446], [3.62, 2.606, 21.967], [8.865, 6.039, 19.811], [7.461, 7.848, 22.447], [3.7, 2.925, 19.817], [1.091, 6.098, 22.156], [10.32, 1.149, 19.814], [9.664, 6.271, 14.456], [5.235, 2.009, 19.042], [8.877, 2.636, 19.815], [8.827, 4.356, 23.923], [3.623, 9.596, 21.961], [1.09, 2.599, 22.156], [2.642, 0.776, 20.159], [2.333, 7.906, 20.408], [2.249, 4.384, 20.424], [10.086, 4.33, 19.274], [1.266, 0.787, 18.455], [4.728, 7.527, 19.667], [10.122, 9.598, 23.552], [3.259, 6.086, 19.838], [0.772, 7.846, 23.973], [0.766, 0.85, 23.975], [4.872, 2.599, 23.552], [4.479, 4.649, 19.252], [0.77, 4.346, 23.973], [7.784, 4.325, 20.356], [3.579, 7.849, 23.916], [3.562, 9.403, 19.805], [10.121, 2.599, 23.55], [0.798, 5.252, 14.76], [1.755, 6.984, 15.908], [6.384, 8.02, 18.689], [6.346, 9.597, 22.154], [8.869, 6.101, 21.965], [10.05, 4.72, 16.591], [7.144, 4.692, 13.197], [7.424, 2.732, 12.824], [3.521, 1.786, 11.837], [9.06, 8.617, 14.217], [9.371, 0.728, 13.968], [10.474, 9.72, 12.208], [4.803, 0.672, 14.892], [5.635, 8.009, 16.89], [5.331, 9.851, 18.958], [5.803, 9.389, 12.228], [8.948, 2.358, 15.628], [9.485, 7.644, 16.61], [8.251, 5.947, 12.202], [10.353, 9.852, 18.13], [2.233, 3.274, 11.765], [1.127, 4.37, 17.943], [7.739, 9.559, 18.286], [2.216, 6.086, 13.64], [1.997, 2.408, 15.249], [5.424, 4.861, 12.252], [7.08, 7.074, 14.947], [10.077, 7.66, 19.333]]}, "structure_after_r2SCAN": {"cell_angstrom": [10.5, 10.5, 29.0], "elements": "Si Si O O Si O O Si O Si Si Si O O O O Si Si O O O O Si O O O O O Si O Si O O O O O Si O Si O Si O O O O O O O O O Si O Si Si Si Si O Si O O O O O Si Si O O O O O O Si O O O O O O Hf O O O O O Hf O O Hf O Hf O O Hf O O O Hf Hf O Hf Hf O O Hf O O O O Hf Hf O Hf Hf Hf O O O O Hf O O O O O O O Hf O Hf Hf O O Hf O O O O Hf Hf Hf O Hf O O O Sn O Sn La O O Sn O O Sn La O O O O Sn O O Sn O O O", "tags": "10011110111001011101001010100101101010011100011111101000111000010011101011221221211222222111112112122221121222212121111222111111212221212121112211111111111111111111111", "positions_angstrom": [[5.25, 7.654, 14.945], [10.06, 7.42, 6.121], [2.42, 7.739, 7.26], [3.66, 8.153, 9.579], [10.219, 0.797, 12.635], [0.632, 3.372, 9.359], [5.97, 5.803, 9.696], [6.4, 3.985, 6.668], [2.304, 8.786, 14.007], [1.5, 9.997, 14.686], [6.86, 2.507, 11.375], [7.18, 6.887, 5.815], [9.618, 8.591, 7.173], [0.217, 9.454, 15.418], [2.889, 2.609, 8.184], [0.64, 9.474, 9.55], [0.561, 3.344, 10.984], [7.311, 4.922, 9.33], [6.654, 5.325, 5.725], [10.264, 4.724, 11.416], [2.307, 5.9, 5.464], [6.117, 7.909, 5.085], [4.795, 5.199, 10.697], [0.992, 3.598, 6.658], [4.264, 3.926, 9.81], [8.722, 7.001, 5.256], [9.983, 7.43, 11.033], [6.251, 1.048, 8.232], [8.091, 9.01, 7.538], [0.038, 3.301, 14.076], [3.432, 8.661, 8.11], [2.291, 0.841, 10.439], [10.294, 1.978, 11.541], [0.709, 1.144, 8.105], [5.284, 2.214, 11.536], [4.889, 4.062, 7.237], [9.283, 5.962, 10.974], [2.571, 5.163, 7.938], [4.986, 8.916, 5.71], [1.883, 8.16, 11.448], [1.635, 0.196, 9.091], [2.585, 0.371, 15.6], [0.806, 8.001, 5.217], [0.138, 6.085, 6.882], [6.625, 2.439, 6.087], [4.072, 0.253, 12.738], [7.496, 1.178, 10.659], [1.695, 4.25, 15.93], [7.136, 4.362, 15.105], [8.702, 5.737, 9.487], [3.287, 7.537, 11.0], [2.778, 10.134, 8.103], [0.468, 8.704, 10.941], [1.266, 2.675, 7.993], [3.678, 4.028, 8.304], [6.469, 0.862, 6.607], [4.44, 7.835, 12.075], [2.312, 7.203, 14.431], [5.496, 10.044, 10.238], [7.447, 4.266, 7.867], [7.717, 10.283, 6.551], [4.834, 8.659, 7.316], [3.55, 8.438, 5.023], [6.78, 0.213, 9.542], [1.484, 5.181, 6.713], [7.299, 7.582, 7.301], [3.363, 5.958, 10.79], [7.846, 9.574, 9.038], [7.26, 3.702, 10.377], [5.354, 0.035, 5.682], [1.134, 0.733, 13.589], [2.321, 7.546, 5.645], [3.366, 2.347, 14.027], [7.703, 2.232, 17.67], [3.055, 4.415, 23.623], [5.5, 7.91, 23.67], [7.179, 0.919, 19.934], [5.82, 6.158, 21.858], [6.937, 0.91, 22.138], [7.266, 6.248, 17.969], [3.099, 6.154, 21.662], [0.211, 1.719, 16.361], [1.318, 6.283, 18.103], [8.354, 9.657, 21.661], [6.938, 4.409, 22.144], [8.308, 7.91, 23.619], [3.054, 0.91, 23.613], [1.689, 7.907, 22.14], [5.495, 0.905, 23.663], [7.945, 6.001, 16.082], [1.706, 2.734, 18.168], [5.204, 9.207, 14.399], [8.618, 9.645, 19.435], [7.319, 9.273, 12.57], [8.302, 0.912, 23.615], [3.857, 6.863, 14.745], [0.197, 8.115, 17.236], [9.602, 6.157, 23.247], [7.22, 7.901, 20.033], [1.689, 4.409, 22.144], [4.354, 9.655, 23.242], [5.819, 2.66, 21.856], [0.574, 9.658, 21.86], [6.1, 0.91, 17.996], [5.831, 1.114, 15.92], [5.499, 4.405, 23.674], [1.806, 9.496, 17.897], [8.348, 2.663, 21.662], [4.351, 6.156, 23.25], [1.685, 0.91, 22.142], [3.098, 2.666, 21.664], [8.434, 6.062, 19.575], [6.94, 7.907, 22.144], [3.211, 2.956, 19.531], [0.57, 6.157, 21.853], [9.802, 1.191, 19.535], [9.064, 6.02, 14.182], [4.692, 1.979, 18.742], [8.37, 2.69, 19.517], [8.306, 4.415, 23.62], [3.102, 9.655, 21.658], [0.568, 2.658, 21.853], [2.135, 0.801, 19.864], [1.855, 7.958, 20.105], [1.739, 4.448, 20.103], [9.62, 4.357, 19.046], [0.753, 0.816, 18.18], [4.253, 7.579, 19.34], [9.601, 9.657, 23.249], [2.806, 6.139, 19.544], [0.25, 7.905, 23.67], [0.245, 0.91, 23.671], [4.351, 2.658, 23.249], [3.998, 4.666, 18.969], [0.249, 4.406, 23.67], [7.284, 4.371, 20.066], [3.058, 7.908, 23.612], [3.072, 9.444, 19.481], [9.6, 2.658, 23.247], [0.328, 5.231, 14.556], [1.217, 7.01, 15.642], [5.933, 8.046, 18.383], [5.825, 9.656, 21.85], [8.348, 6.16, 21.661], [9.641, 4.882, 16.425], [6.986, 5.04, 13.228], [7.442, 3.024, 12.821], [3.373, 1.923, 11.762], [8.86, 8.479, 13.824], [9.03, 0.716, 13.688], [10.328, 9.756, 12.029], [4.398, 0.634, 14.702], [5.546, 7.667, 16.512], [4.788, 9.826, 18.44], [5.492, 9.447, 12.105], [8.409, 2.334, 15.275], [8.966, 7.706, 16.213], [7.988, 6.109, 11.918], [9.84, 9.886, 17.863], [2.022, 3.344, 11.708], [0.686, 4.43, 17.746], [7.249, 9.605, 18.014], [1.673, 6.154, 13.388], [1.588, 2.433, 15.048], [5.306, 4.933, 12.193], [6.576, 6.854, 14.354], [9.587, 7.689, 19.018]]}, "run_times": ["melt and quench of 2 cells with the learned potential PET-MAD, 64 runs (167 atoms): 2,199 to 6,487 s each on 4 vCPUs (AMD EPYC, Intel Xeon).", "r²SCAN relaxation, 127 runs (167 atoms): 126 to 1,233 s each on 16 vCPUs (AMD EPYC, Intel Xeon).", "HSE06 single point, 4 runs (167 atoms): 661 to 1,401 s each on 16 vCPUs (AMD EPYC, Intel Xeon)."]}